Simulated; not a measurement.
{"formula": "Ni8SnAs2", "space_group": "P-1", "property": "orbital make-up of the electronic states", "method": {"name": "r²SCAN, with Löwdin's projections of the states", "program": "our DFT code", "known_error": "In our tests on 61 crystals, our DFT code and VASP agreed within 0.05 eV on a centre and 1 point on a share nine times in ten, but another choice of orbitals often changes a share by 10 to 60% of itself, and typically moves a centre by 0.1 eV, or by 0.3 for an early metal's d and 0.7 for a metal's p."}, "notes": ["Our DFT code projects the states on free atoms' orbitals, made orthogonal by Löwdin's method, and our own script averages over energy, so counts and shares are approximate.", "A shell's centre is the mean energy of the middle 80% of its filled states, over all its element's atoms, and its marks are the means around their 10% and 90% points. Its count includes its share of the bonds, so a formally empty shell has one too.", "Energies are from the Fermi level, and states are counted down to −12 eV, or −17 for Sn 5s, Sn 5p, As 4s and As 4p. A shell may have gaps between its marks, so its centre is a mean and needn't be a level. Weight in a distant band can pull a mark far out, and the centre too.", "Densities of states are of both spins, and are converged to about 5%, except beside narrow peaks and in dips. Those at the Fermi level are averaged over about 0.1 eV, so beside a steep edge they take in its tail.", "The rest of the states lies in shells that aren't named, such as most elements' outer s, or in no orbital, as between the atoms. Most metals' empty p shells aren't projected on, so their neighbours' counts and shares take in part of that weight.", "These states are calculated without spin–orbit coupling, which would split Sn 5p."], "structure": {"cell": {"a": 4.462, "b": 5.037, "c": 6.773, "alpha": 108.19, "beta": 106.91, "gamma": 97.83}, "sites": [["Ni", "2i", 0.1909, 0.9481, 0.38], ["Ni", "2i", 0.2032, 0.4585, 0.3602], ["Ni", "2i", 0.2697, 0.6024, 0.0233], ["Ni", "2i", 0.375, 0.8745, 0.7596], ["Sn", "1a", 0, 0, 0], ["As", "2i", 0.3008, 0.3595, 0.6814]], "relaxed_in": "r²SCAN", "starting_structure": "a calculated one from the Alexandria database"}, "values": {"filled_shells": {"Ni 3d": {"electrons_per_atom": 8.9, "centre_eV": -1.85, "lower_mark_eV": -3.7, "upper_mark_eV": -0.6}, "Sn 5s": {"electrons_per_atom": 1.4, "centre_eV": -8.76, "lower_mark_eV": -9.7, "upper_mark_eV": -4.5}, "Sn 5p": {"electrons_per_atom": 3.1, "centre_eV": -4.22, "lower_mark_eV": -6.9, "upper_mark_eV": -1.5}, "As 4s": {"electrons_per_atom": 1.6, "centre_eV": -12.77, "lower_mark_eV": -13.7, "upper_mark_eV": -7.1}, "As 4p": {"electrons_per_atom": 3.8, "centre_eV": -5.47, "lower_mark_eV": -7.2, "upper_mark_eV": -2.4}}, "states_at_the_fermi_level_per_eV_per_atom": 0.56, "mean_states_per_eV_per_atom_in_ranges_from_the_fermi_level": {"−1.5 to 0 eV": 1.9, "−0.3 to 0 eV": 0.77, "0 to 0.3 eV": 0.42, "0 to 1.5 eV": 0.39}, "shares_at_the_fermi_level_percent": {"Ni 3d": 78, "As 4p": 8, "Sn 5p": 5, "As 4s": 2, "Sn 5s": 1, "the rest": 7}, "states_at_the_fermi_level_per_eV_per_atom_of_its_element": {"Ni 3d": 0.6, "Sn 5s": 0.077, "Sn 5p": 0.28, "As 4s": 0.049, "As 4p": 0.23}}, "ground_state": {"method": "r²SCAN", "program": "our DFT code", "energy_above_hull_meV_per_atom": 34, "magnetic_order": "none"}, "notes_on_the_results": {"notes": ["Within 1.5 eV of the Fermi level the density of states, per eV and atom and averaged over about 0.1 eV, is highest (2.51) at −1.15 eV. Within 1.5 eV of the Fermi level it is lowest (0.32) at the upper end of that range."]}, "run_times": {"this_property": ["Our DFT code, r²SCAN single point with density of states (11 atoms, 432 k-points, 2,464-point k-mesh for the density of states): 1.8 min on 16 vCPUs (AMD EPYC)."]}}